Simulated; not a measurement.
{"formula": "KBO2", "space_group": "R-3c", "property": "spin–orbit splittings at the band edges", "method": {"name": "r²SCAN with spin–orbit coupling", "program": "dft", "known_error": "In our tests on 11 semiconductors with no atom heavier than tellurium, r²SCAN's split-off energies were typically 5% under the measured ones (in Carrier and Wei, arXiv:cond-mat/0403409), while its gaps are usually too narrow, and its spin splittings have had only one test against measurement (Sakano et al., arXiv:1205.3005)."}, "notes": ["The bands, and so the gap, were made self-consistent with spin–orbit coupling, with no atom moved.", "The crystal has an inversion, which with time reversal keeps every level twofold, so no band's spins are split.", "The remaining notes are on the crystal's structure and ground state.", "The gap in r²SCAN is typically 20 to 30% too narrow, by our tests."], "values": {"r²SCAN_gap_without_the_coupling_eV": 4.8, "r²SCAN_gap_with_the_coupling_eV": 4.8, "valence_top_at": "Γ", "conduction_bottom_at": "Γ", "valence_spin_splitting_meV": 0, "valence_spin_splitting_coefficient_α_eV_Å": 0, "conduction_spin_splitting_meV": 0, "conduction_spin_splitting_coefficient_α_eV_Å": 0}, "structure": {"cell": {"a": 12.755, "c": 7.241}, "sites": [["K", "18e", 0.4391, 0, 0.25], ["B", "18e", 0.1132, 0, 0.25], ["O", "18e", 0.2163, 0, 0.25], ["O", "18e", 0.8917, 0, 0.25]], "relaxed_in": "r²SCAN", "starting_structure": "a measured one from the Crystallography Open Database"}, "ground_state": {"method": "r²SCAN", "program": "dft", "energy_above_hull_meV_per_atom": 0, "magnetic_order": "none"}, "notes_on_the_results": {"notes": ["Without the coupling, neither edge is a threefold level that lies clear of the other bands, so no split-off energy is given."]}, "run_times": {"this_property": ["r²SCAN+SOC single point with band energies (24 atoms, 28 k-points, with a search for the band edges over many further k-points): 21 s on 16 vCPUs (AMD EPYC)."]}}